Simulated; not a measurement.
{"formula": "LiCe2Ir4Si3", "space_group": "P-4m2", "property": "magnetic ground state among collinear orders", "method": {"name": "r²SCAN", "program": "dft", "known_error": "On compounds of Ce, Yb and the actinides in our tests, it told rightly whether a magnet has a net moment or is an antiferromagnet in 29 of 41, and gave moments to 30 of 43 that have no magnetic order. Its competing phases and elements may have used any of our builds. Put on one zero, their energies agreed within 0.13 meV per atom in nine of ten, but about one magnetic run in fifty ended in another state."}, "notes": ["The moments are spins alone, and a site's is that within a sphere whose radius is about 0.4 of its atom's shortest bond.", "A label such as Si1 counts that element's sites, in the structure's order.", "The values with spin–orbit coupling rest on a further run, with no atom moved and the spins started along c. All the others leave it out. A small change in Ce's spin doesn't show that the coupling matters little.", "The polarisation is averaged over about 0.1 eV.", "r²SCAN leaves the 4f electron of trivalent Ce at the Fermi level, which can make an insulator a metal. A partly filled 4f shell has several states in r²SCAN, and a calculation can end in one that is up to 0.1 eV per atom above the lowest.", "r²SCAN can give a metal moments that are too large, or that the real one lacks, and can choose the wrong order.", "The moment on Ce is the spin alone, without the orbital moment, which opposes the spin and is usually larger."], "caution": "Some of these results are doubtful; see the notes after them.", "values": {"magnetic_order": "ferromagnetic", "kind_of_order_is_decided_in_this_method": false, "net_moment_μB_per_formula_unit": 1.94, "magnetisation_T": 0.13, "site_moments_μB": {"Ce": 0.76, "Si1": 0.04}, "spin_polarisation_at_fermi_level_percent": 40, "with_spin_orbit": {"sizes_of_spin_moments_μB": {"Ce": 0.68}, "net_spin_moment_μB_per_formula_unit": 1.67}, "without_it_on_the_same_k_points": {"sizes_of_spin_moments_μB": {"Ce": 0.78}, "net_spin_moment_μB_per_formula_unit": 2.07}, "list_of_orders": [{"order": "parallel spins", "energy_meV_per_magnetic_atom": 0}, {"order": "spins opposed in none of the Ce–Ce pairs at 4.10 Å, all at 5.70 Å and none at 5.96 Å", "energy_meV_per_magnetic_atom": 4.2}, {"order": "spins opposed in none of the Ce–Ce pairs at 4.10 Å, none at 5.70 Å and all at 5.96 Å", "energy_meV_per_magnetic_atom": 5.0}, {"order": "spins opposed in half of the Ce–Ce pairs at 4.10 Å, 1/4 at 5.70 Å and 1/4 at 5.96 Å", "energy_meV_per_magnetic_atom": 5.3}, {"order": "spins opposed in all of the Ce–Ce pairs at 4.10 Å, half at 5.70 Å and half at 5.96 Å", "energy_meV_per_magnetic_atom": 49}]}, "structure": {"cell": {"a": 4.096, "c": 10.122}, "sites": [["Li", "1a", 0, 0, 0], ["Ce", "2g", 0, 0.5, 0.2426], ["Ir", "1c", 0.5, 0.5, 0.5], ["Ir", "1d", 0, 0, 0.5], ["Ir", "2g", 0, 0.5, 0.8615], ["Si", "1b", 0.5, 0.5, 0], ["Si", "2g", 0, 0.5, 0.6256]], "relaxed_in": "r²SCAN", "starting_structure": "a calculated one from the Alexandria database"}, "ground_state": {"method": "r²SCAN", "program": "dft", "energy_above_hull_meV_per_atom": 0}, "notes_on_the_results": {"notes": ["By their coarse meshes of k-points, the list's energies can be several meV off.", "The magnetic order is undecided, since the lowest states are too close to rank with confidence. One of them has opposed spins and no net moment, and the values are for another.", "This is the lowest state found from ten collinear starts. The list's distances and energies, per Ce, are from rougher runs with fewer k-points, on the structure relaxed from parallel spins. With the full k-points, and relaxed only where that promised a gain, the best other state lies 3.2 meV per Ce higher. The list leaves out further states, from +7.2 up."]}}